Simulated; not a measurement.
{"formula": "C26H18N6O12", "space_group": "P-1", "property": "relaxed structure and formation energy", "method": {"name": "r²SCAN+rVV10", "program": "dft", "known_error": "On molecular and organic crystals with hydrogen in our tests, none with a Hubbard U, it put 14 formation energies 0.1 eV per atom below their measured enthalpies, and made volumes 5% too small, on average. Its competing phases and elements may have used any of our builds. Put on one zero, their energies agreed within 0.13 meV per atom in nine of ten, but about one magnetic run in fifty ended in another state."}, "notes": ["The hull is built from a list of measured and predicted phases of these elements, in the same method. Most of those were relaxed by a learned potential and then loosely by DFT, which in a few left the potential's cell as it was.", "The formation energy leaves out zero-point energy, which matters with so much hydrogen, and in our tests those of compounds rich in N–H bonds lay 0.06 to 0.19 eV per atom below their measured enthalpies.", "The cohesive energy is relative to free atoms, and not to free molecules.", "An organic compound can lie far above the hull and still keep, since its bonds change only over high barriers.", "The groups are judged by their atoms' distances, and leave out bonds to metals.", "A label such as C1 counts that element's sites, in the structure's order.", "The formation energy is relative to graphite, H₂ molecules, O₂ molecules and N₂ molecules.", "Our list of phases has no other structure of this formula, so none was compared.", "In a crystal of molecules, the gap in r²SCAN+rVV10 was typically 35 to 45% narrower than by G₀W₀ in our tests."], "values": {"formation_energy_eV_per_atom": -0.177, "energy_above_hull_meV_per_atom": 427, "cohesive_energy_eV_per_atom": 5.1, "band_gap_eV": 2.14, "gap_is_direct": true, "least_direct_gap_eV": 2.14, "density_g_per_cm3": 1.68, "volume_Å3_per_atom": 9.68, "magnetic_order": "none", "covalent_groups_of_non_metals_per_formula_unit": {"C12H12N2": 1, "C7H3N2O6": 2}, "dimensions_of_bonding": 0, "is_polar": false, "nearest_neighbours_Å": {"C–H": 1.08, "H–N": 1.12, "O–N": 1.22, "C–O": 1.24, "C–C": 1.35}, "neighbours": {"C1 and C4": "1 H at 1.08 Å, 1 N at 1.34 Å and 1 C at 1.38 Å (N–C–C 120 to 121°)", "C2, C5, C7, C8, C10 and C13": "1 H at 1.08 to 1.09 Å and 2 C at 1.35 to 1.45 Å (C–C–C 117 to 125°)", "C3 and C6": "2 C at 1.38 to 1.39 Å and 1 N at 1.46 to 1.47 Å", "C9 and C11": "3 C at 1.39 to 1.52 Å", "C12": "2 O at 1.24 and 1.27 Å (127° apart) and 1 C at 1.52 Å", "H1, H2, H3, H4, H5, H6, H8 and H9": "1 C at 1.08 to 1.09 Å", "H7": "1 N at 1.12 Å and 1 O at 1.42 Å", "O1, O2, O3 and O5": "1 N at 1.22 to 1.23 Å", "O4": "1 C at 1.24 Å", "O6": "1 C at 1.27 Å and 1 H at 1.42 Å", "N1 and N3": "2 O at 1.22 to 1.23 Å (124 to 125° apart) and 1 C at 1.46 to 1.47 Å", "N2": "1 H at 1.12 Å and 2 C at 1.34 Å (C–N–C 122°)"}, "lowest_mixture_of_other_formulas": [{"formula": "NH4HCO3", "space_group": "Pccn", "share_of_atoms": 0.484, "formation_energy_eV_per_atom": -0.965, "structure_is_from": "the Materials Project"}, {"formula": "C", "share_of_atoms": 0.323}, {"formula": "C3H3O3N3", "space_group": "C2/c", "share_of_atoms": 0.194, "formation_energy_eV_per_atom": -0.711, "structure_is_from": "the Materials Project"}], "energy_above_that_mixture_meV_per_atom": 427}, "structure": {"cell": {"a": 4.664, "b": 9.211, "c": 14.598, "alpha": 104.98, "beta": 94.99, "gamma": 94.4}, "sites": [["C", "2i", 0.0107, 0.2528, 0.1789], ["C", "2i", 0.065, 0.7911, 0.2766], ["C", "2i", 0.07, 0.716, 0.4475], ["C", "2i", 0.0751, 0.6532, 0.954], ["C", "2i", 0.1052, 0.1756, 0.5672], ["C", "2i", 0.1025, 0.1403, 0.6538], ["C", "2i", 0.1154, 0.2562, -0.0021], ["C", "2i", 0.1947, 0.1553, 0.1333], ["C", "2i", 0.2316, 0.6797, 0.2927], ["C", "2i", 0.2344, 0.641, 0.379], ["C", "2i", 0.2511, 0.1553, 0.0405], ["C", "2i", 0.4158, 0.6028, 0.2175], ["C", "2i", 0.4402, 0.0562, 0.9861], ["H", "2i", 0.0342, 0.7386, 0.7484], ["H", "2i", 0.0679, 0.8234, 0.2106], ["H", "2i", 0.1626, 0.2642, 0.9279], ["H", "2i", 0.1977, 0.5794, 0.9853], ["H", "2i", 0.2374, 0.1216, 0.5137], ["H", "2i", 0.2994, 0.0843, 0.1718], ["H", "2i", 0.2737, 0.5822, 0.8253], ["H", "2i", 0.365, 0.5546, 0.3918], ["H", "2i", 0.4801, 0.0782, 0.9185], ["O", "2i", 0.0828, 0.2588, 0.4039], ["O", "2i", 0.2558, 0.5961, 0.5566], ["O", "2i", 0.2901, 0.0002, 0.75], ["O", "2i", 0.4294, 0.6488, 0.1449], ["O", "2i", 0.4335, 0.9686, 0.6097], ["O", "2i", 0.4577, 0.5035, 0.7618], ["N", "2i", 0.082, 0.6813, 0.5402], ["N", "2i", 0.1214, 0.6559, 0.8652], ["N", "2i", 0.2877, 0.028, 0.6723]], "relaxed_in": "r²SCAN+rVV10", "before_relaxation": {"source": "a measured one from the Crystallography Open Database", "space_group": "P-1", "cell": {"a": 4.73, "b": 9.397, "c": 14.837, "alpha": 104.53, "beta": 94.09, "gamma": 92.79}, "sites": [["C", "2i", 0.0048, 0.2513, 0.177], ["C", "2i", 0.0632, 0.7861, 0.2777], ["C", "2i", 0.074, 0.7164, 0.4469], ["C", "2i", 0.0767, 0.6555, 0.9518], ["C", "2i", 0.1016, 0.1768, 0.5674], ["C", "2i", 0.1025, 0.1442, 0.653], ["C", "2i", 0.1116, 0.2539, 0.0001], ["C", "2i", 0.1904, 0.1559, 0.1323], ["C", "2i", 0.2332, 0.6775, 0.2939], ["C", "2i", 0.2389, 0.6414, 0.3795], ["C", "2i", 0.2477, 0.1542, 0.0411], ["C", "2i", 0.415, 0.6009, 0.2189], ["C", "2i", 0.4396, 0.0551, 0.9867], ["H", "2i", 0.0314, 0.7483, 0.7608], ["H", "2i", 0.06, 0.8125, 0.2199], ["H", "2i", 0.1494, 0.2591, 0.9389], ["H", "2i", 0.1734, 0.591, 0.9815], ["H", "2i", 0.2162, 0.1282, 0.5206], ["H", "2i", 0.2799, 0.0909, 0.1634], ["H", "2i", 0.2895, 0.5738, 0.8234], ["H", "2i", 0.3536, 0.5667, 0.3913], ["H", "2i", 0.4813, 0.0705, 0.928], ["O", "2i", 0.0746, 0.2561, 0.4048], ["O", "2i", 0.2553, 0.5949, 0.5541], ["O", "2i", 0.296, 0.0069, 0.7486], ["O", "2i", 0.4248, 0.6416, 0.1467], ["O", "2i", 0.434, 0.9723, 0.609], ["O", "2i", 0.452, 0.5027, 0.7592], ["N", "2i", 0.0856, 0.6818, 0.5387], ["N", "2i", 0.1274, 0.6558, 0.8644], ["N", "2i", 0.2896, 0.0329, 0.6714]]}}, "measured": ["Measured at an unlisted temperature: a = 4.730 Å, b = 9.397 Å, c = 14.837 Å, α = 104.53°, β = 94.09° and γ = 92.79° (Burchell et al., Acta Crystallographica B, 2001; COD 2103613). The relaxed volume is 5.5% smaller. In the measured cell, the relaxed fractional coordinates put every atom but H within 0.09 Å of its measured place, and every H within 0.20 Å. A measured place of H is often rough, above all where it was found with X-rays, which hardly see H and put it too near the atom that it is bonded to."], "notes_on_the_results": {"notes": ["DFT reaches this structure both by itself and after a learned potential has taken the relaxation's first steps. No distortion of lower symmetry was looked for, except any that an order of spins or orbitals brings, so the crystal may be unstable against one.", "Its volume ends 5% smaller than in the measured structure from which it began. The calculation leaves out thermal and zero-point expansion.", "The strongest bonds, judged by their lengths, form separate C₂₆H₁₈O₁₂N₆ groups, and the shortest contact between those is H–H at 2.13 Å. Between atoms other than H it is O–N at 2.85 Å.", "No moments survive from a start with parallel spins.", "The band gap is direct, at the zone-boundary point k = (0, 0.5, 0). The valence bands are as high at the zone-boundary point k = (0, 0, 0.5), to within 0.01 eV. Here k is in the reciprocal axes of the conventional cell."]}, "run_times": {"relaxation_and_ground_state": ["The learned potential PET-MAD, first guess at the structure, which DFT may not use (62 atoms): 31 s on 4 vCPUs (Intel Xeon).", "r²SCAN+rVV10 single point, 2 runs (62 atoms, 20 k-points, spin-polarised): 18 to 36 s each on 16 vCPUs (Intel Xeon).", "r²SCAN+rVV10 relaxation, 5 runs (62 atoms): from 11 s (20 k-points, 2 steps) to 47 s (20 k-points, 18 steps) on 16 vCPUs, summing to 2.2 min.", "r²SCAN+rVV10 single point with band energies, 2 runs (62 atoms, 20 k-points): 16 s (bands at 60 k-points) and 48 s (bands at 101 k-points) on 16 vCPUs.", "Together these used 68 vCPU-minutes."]}}